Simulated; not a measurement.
{"formula": "LaRuAl4Si2", "space_group": "P4/mmm", "property": "optical response and colour of a metal", "method": {"name": "r²SCAN", "program": "dft", "known_error": "In our tests on 21 metals, its reflectance near 633 nm missed the measured one by 4 percentage points in the median, but by 19 to 28 in copper, TiN and AuAl₂, and in an earlier test by 38 in VN."}, "notes": ["The spectrum is that of independent particles, without local fields or spin–orbit coupling. The free electrons' damping isn't calculated, but taken as 0.1 eV. The transitions between bands are smeared by 0.1 eV, and their lifetimes, which would smooth peaks and dips, are left out.", "A reflectance is a flat surface's at normal incidence, and the colour is that of its mirror reflection in daylight. They and ε are means over polarisations. The film is free-standing and has that mean ε, and the sunlight is AM1.5G. The sphere is far smaller than the wavelength, and a value for a range is a mean over photon energy.", "r²SCAN misplaces the f levels of La, so the transitions from or to them are unreliable.", "The lowest plasmon is taken as the first energy at which ε₁ rises through zero with an ε₂ under 2, or under 5 if that zero is sharp. The strongest peak of energy loss can lie far higher. Over 8 eV ε₁ often grazes zero, so the plasmon can be many eV wide, and another zero could have counted. Its energy hasn't been tested against measurement."], "values": {"unscreened_plasma_energy_of_free_electrons_eV": 3.59, "least_unscreened_plasma_energy_over_polarisations_eV": 2.72, "polarisation_of_plasmon_and_onset": "across c", "lowest_plasmon_eV": 15.69, "interband_onset_eV": null, "reflectance_percent": {"450 nm": 50, "550 nm": 53, "633 nm": 57, "650 nm": 56}, "permittivity_at_633_nm": {"ε1": -0.2, "ε2": 24}, "interband_ε2": {"0.5 eV": 49, "0.75 eV": 37, "1 eV": 41, "1.25 eV": 35, "1.5 eV": 28, "2 eV": 23, "3 eV": 17, "5 eV": 9.4}, "plasmonic_quality_−ε1/ε2_at_633_nm": 0.01, "colour_CIELAB": {"L*": 78, "a*": 3, "b*": 3, "C*": 4}, "sunlight_absorbed_by_an_opaque_piece_percent": 42, "daylight_through_a_10_nm_film_percent": 23, "width_of_hyperbolic_range_eV": 0.0, "absorption_of_a_small_sphere_in_water_um2_per_um3": {"400 to 700 nm": 14, "700 to 1350 nm": 4.5}, "mean_interband_ε2_from_800_to_2500_nm": 38}, "structure": {"cell": {"a": 4.208, "c": 8.238}, "sites": [["La", "1a", 0, 0, 0], ["Ru", "1b", 0, 0, 0.5], ["Al", "4i", 0, 0.5, 0.3359], ["Si", "2h", 0.5, 0.5, 0.1415]], "relaxed_in": "r²SCAN", "starting_structure": "a calculated one, made by putting other elements into a structure from the Materials Project or the Crystallography Open Database and relaxing it with the learned potential PET-OMat"}, "ground_state": {"method": "r²SCAN", "program": "dft", "energy_above_hull_meV_per_atom": 5, "magnetic_order": "none"}, "notes_on_the_results": {"notes": ["The free electrons' plasma energy is 3.59 eV (3.9 across c and 2.7 along c). The plasmon is given for light polarised across c, where the crystal conducts best. That polarisation's ε₁ first rises through zero at 0.73 eV, but with an ε₂ of 43 that is too damped to count as a plasmon. The lowest zero that is sharp, or has little loss, is the plasmon at 15.69 eV.", "For light polarised across c, the ε₂ of the transitions between bands is already over 1 at 0.3 eV, the lowest energy that is looked at, so no onset is given. A clear window, in which it stays under 1 just above the plasmon, is looked for only where the plasmon lies under 5 eV.", "At 633 nm, by axis, ε is 0.18 + 21i across c and −0.95 + 30i along c. Depending on the polarisation, it reflects 55% across c and 60% along c, a contrast of 6 points by the unrounded values.", "The absorption of a small sphere of it in water has no strong, clear peak between 0.5 and 5 eV, but rises to 57 μm² per μm³ by 5 eV. The sphere's plasmon needs ε₁ near −3.5 and a small ε₂.", "From 1.09 eV to 1.75 eV, ε₁ is negative for one polarisation and positive for another, and that is the widest of several such stretches. But to count as hyperbolic it has to be larger in size than ε₂ in both, and no such range is 0.05 eV wide. Within that stretch it comes nearest at 1.52 eV, where ε is −5.8 + 25i across c and 8.1 + 33i along c."]}, "run_times": {"this_property": ["r²SCAN single point with independent-particle optics (8 atoms, 400 k-points, 61 empty bands, k·p interpolation between the k-points): 7.5 min on 4 vCPUs (AMD EPYC)."]}}